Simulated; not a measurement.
{"formula": "Li8NpO6", "space_group": "R-3", "property": "Bader charges", "method": {"name": "r²SCAN+U (U = 1 eV on Np), with Bader's analysis of the density", "program": "our DFT code", "known_error": "In our tests on over 100 crystals, our DFT code's and VASP's mean charges of an element differed by 0.01 e in the median, and by about 0.3 e at most, in perchlorates, where our DFT code's match a calculation with all the electrons."}, "notes": ["A Bader charge is not an oxidation state: in a salt it's usually smaller, and in an alloy it also counts how the atoms share the space.", "Our own script averages the atoms' charges, and gives any maximum of the density on a bond between two like atoms of a non-metal or metalloid to those atoms.", "The values leave out spin–orbit coupling.", "The remaining notes are on the crystal's structure and ground state.", "The ground state's moments on neptunium are the spins alone, without the orbital moments that spin–orbit coupling brings. The real moments on neptunium, and their order, may be quite different, or they may vanish.", "r²SCAN+U can choose the wrong magnetic order, or give one to a crystal that really has none."], "caution": "The crystal's structure or ground state is in some doubt; see the notes after the results.", "values": {"mean_charges_e": {"Li": 0.88, "Np": 2.38, "O": -1.57}, "mean_basin_volumes_Å3": {"Li": 3.0, "Np": 16.3, "O": 17.4}}, "structure": {"cell": {"a": 5.589, "c": 16.065}, "sites": [["Li", "6c", 0, 0, 0.3583], ["Li", "18f", 0.0236, 0.3778, 0.8757], ["Np", "3a", 0, 0, 0], ["O", "18f", 0.0062, 0.3567, 0.7525]], "relaxed_in": "r²SCAN+U (U = 1 eV on Np)", "starting_structure": "a calculated one from the Open Quantum Materials Database"}, "ground_state": {"method": "r²SCAN+U", "program": "our DFT code", "energy_above_hull_meV_per_atom": 11, "magnetic_order": "ferromagnetic", "kind_of_order_is_decided_in_this_method": false}, "notes_on_the_results": {"notes": ["The remaining notes are on the crystal's structure and ground state.", "The magnetic order is undecided, since the lowest states are too close to rank with confidence."]}, "run_times": {"this_property": ["Our DFT code, r²SCAN+U single point with Bader charges (15 atoms, 392 k-points, spin-polarised): 26 s on 16 vCPUs (Intel Xeon)."]}}